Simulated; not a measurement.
{"reaction": "HfH2 → HfH + H", "what": "Loss of H from hafnium dihydride as a radical, in the gas", "about": "Each species is calculated as one uncharged molecule in vacuum, in its lowest form found, whatever its form in a real solid, liquid or vapour. Molecules are chosen to fill series, and some have never been made.", "series": ["Loss of H from MH2 as a radical, in the gas", "Loss of X from HfX2 as a radical, in the gas", "Loss of H from HfHₙ as a radical, in the gas"], "method": {"program": "Our DFT code, in Gaussian basis sets, with all electrons and scalar relativity (X2C).", "structures": "Shapes, conformers and spins were searched with the learned potential OrbMol-v2. The lowest few of each spin were then relaxed in PBE0-D3(BJ), which also gave the harmonic vibrations. That used x2c-TZVPPall on C and H, and the energies' basis on other atoms.", "energies": "Single points on those structures, each with a search for lower electronic states, in x2c-TZVPPall (quadruple zeta from K on) with added diffuse functions, and with no counterpoise correction. Open shells are unrestricted, and so is a singlet where that lowers it. Each species has the spin that is lowest in ωB97M-V, which is the main method. ωB97M(2) is a double hybrid. Its second-order term can fail badly for a partly filled d shell, above all in the first row.", "CCSD(T)": "On restricted Hartree–Fock orbitals, in x2c-TZVPPall, plus MP2's change on going to x2c-QZVPPall with added diffuse functions. Hf to Hg instead have cc-pwCVTZ-PP and cc-pwCVQZ-PP, with core potentials. The valence is correlated, with any shells just under it, and the rest is frozen. It isn't extrapolated to a complete basis.", "ωB97M-V in PySCF": "A repeat in a second code, PySCF, on the same structures, in def2-TZVPPD, which has core potentials beyond Kr and otherwise no relativity.", "thermal_terms": "An ideal gas at 1 bar, of rigid rotors with PBE0-D3(BJ)'s unscaled harmonic vibrations. The entropy of modes under about 100 cm⁻¹ is damped by Grimme's formula. Only one conformer counts, so entropies and free energies of floppy molecules are rough. All the methods share these terms, and the spin–orbit shift.", "charges_and_bond_orders": "Intrinsic charges and spin populations come from our DFT code's own form of intrinsic atomic orbitals, and bond orders are Wiberg–Mayer indices in similar orbitals.", "spin_orbit_coupling": "Its shift is that of self-consistent two-component PBE0, in a triple-zeta basis with spin–orbit core potentials on heavy atoms. A light degenerate radical has its first-order lowering instead, and a free F, Cl or Br atom has its hydride's shift plus that lowering (an atom's from our DFT code's built-in PBE atom)."}, "check_against_measurements": "This reaction counts as unchecked, as the check had too few cases like it. On 30 measured transition metals' bond enthalpies (nearly all to F, Cl or methyl, and none of them to Zr or Hf), ωB97M-V is off by a mean of 18 kJ/mol (4.8%), and passes the marks that were set beforehand.", "check_of_the_search": "Of 139 random reactions that were searched again, with 2.5 times the effort and other random starts, 0 of 263 species and 2 of 32 saddles came out over 4 kJ/mol lower. The largest fall in a barrier was 41 kJ/mol (13%). The reaction enthalpies moved by a mean of 0.1 kJ/mol (0.04%). That leaves out 1 whose repeat hadn't ended.", "doubts": ["HfH has a degenerate ground state, whose spin–orbit lowering (about 17 kJ/mol to first order) is treated only roughly, and may be missed in part or wholly. Every method shares that error.", "Some of these results are doubtful; see the notes after them."], "products_less_reactants": {"enthalpy_at_298_K_kJ_per_mol": {"ωB97M-V": 294.0, "PBE0-D3(BJ)": 293.8, "r²SCAN-D4": 301.8, "ωB97M(2)": 293.5, "CCSD(T)": 296.3, "ωB97M-V in PySCF": 286.3}, "agreement": "The 6 values agree on its sign. They span 16 kJ/mol, or 5% of ωB97M-V's.", "its_parts_kJ_per_mol": {"ωB97M-V electronic energy": 309.7, "spin–orbit shift": -6.5, "PBE0-D3(BJ) zero-point energy": -13.9, "heating to 298 K": 4.6}, "PBE0-D3(BJ)_entropy_at_298_K_J_per_mol_K": 99, "ωB97M-V_Gibbs_energy_at_1_bar_kJ_per_mol": {"298 K": 265, "500 K": 244, "700 K": 223}, "D3(BJ)_dispersion's_part_of_PBE0's_value_kJ_per_mol": 1.0}, "the_broken_bond_in_PBE0-D3(BJ)": {"ligand": "H", "distances_Å": {"Hf–H": 1.829}, "bond_order": 0.87, "relaxed_force_constant_N_per_m": 167, "ligand's_intrinsic_charge_e": -0.35, "ligand's_Bader_charge_e": -0.57, "electronic_energy_to_part_the_unrelaxed_fragments_kJ_per_mol": 308, "their_relaxation_afterwards_kJ_per_mol": {"the rest": 0, "the ligand": 0}}, "ceilings_on_the_rate": {"method": "A rough ceiling, as no path was searched: the equilibrium constant, times the rate at which the two products would rejoin if every collision of hard spheres 5 Å across did so, and at most kT/h. A barrier to rejoining, a change of spin or the need to line up makes the real rate lower, perhaps by powers of ten. It's the forward rate alone, in the high-pressure limit, so a small molecule at a reactor's pressure can be far slower, and a surface far faster. The rates aren't checked against measurements, and an error of 10 kJ/mol changes one 8-fold at 300 °C. The methods share their entropies, whose error can be tenfold too, and isn't in the spread.", "200 °C": {"log10_of_the_rate_per_s": {"ωB97M-V": -16.7, "PBE0-D3(BJ)": -16.6, "r²SCAN-D4": -17.5, "ωB97M(2)": -16.6, "CCSD(T)": -16.9}, "spread_across_methods_in_powers_of_ten": 0.9, "in_ωB97M-V": {"set_by": "the products' parting", "ΔH_kJ_per_mol": 296, "log10_of_the_prefactor_of_exp(−ΔH/RT)_per_s": 16.0}}, "300 °C": {"log10_of_the_rate_per_s": {"ωB97M-V": -11.0, "PBE0-D3(BJ)": -11.0, "r²SCAN-D4": -11.7, "ωB97M(2)": -11.0, "CCSD(T)": -11.2}, "spread_across_methods_in_powers_of_ten": 0.8, "in_ωB97M-V": {"set_by": "the products' parting", "ΔH_kJ_per_mol": 297, "log10_of_the_prefactor_of_exp(−ΔH/RT)_per_s": 16.0}}, "400 °C": {"log10_of_the_rate_per_s": {"ωB97M-V": -7.0, "PBE0-D3(BJ)": -7.0, "r²SCAN-D4": -7.6, "ωB97M(2)": -7.0, "CCSD(T)": -7.2}, "spread_across_methods_in_powers_of_ten": 0.6, "in_ωB97M-V": {"set_by": "the products' parting", "ΔH_kJ_per_mol": 297, "log10_of_the_prefactor_of_exp(−ΔH/RT)_per_s": 16.1}}}, "species": [{"species": "HfH2", "name": "hafnium dihydride", "formula": "H2Hf", "spin": "singlet", "⟨S²⟩_in_ωB97M-V": 0.365, "spins_tried": ["singlet", "triplet"], "electronic_energies_of_other_low_spins_over_this_one_kJ_per_mol": {"triplet": {"ωB97M-V": 29.1, "PBE0-D3(BJ)": 13.6, "r²SCAN-D4": 10.4, "ωB97M(2)": 20.9}}, "starts_relaxed": {"by the learned potential": 18, "by DFT, until clearly higher": 7}, "in_PBE0-D3(BJ)": {"bonds_to_the_centre": [{"ligand": "H", "count": 2, "distances_Å": {"Hf–H": 1.829}, "bond_order": 0.87, "relaxed_force_constant_N_per_m": 167, "ligand's_intrinsic_charge_e": -0.35}], "angles_degrees": {"H–Hf–H": [125]}, "centre's_charge_e": {"intrinsic": 0.69, "Bader": 1.15}, "centre's_intrinsic_spin_population": 0.0, "dipole_moment_D": 1.27, "highest_filled_level_eV": -5.22, "orbital_gap_eV": 3.39, "zero_point_energy_kJ_per_mol": 23.9, "entropy_at_298_K_J_per_mol_K": 235, "strongest_harmonic_infrared_bands_[cm⁻¹,km/mol]": [[621, 1], [1677, 501], [1702, 104]], "atoms_Å": "Hf 0.000 0.000 0.000; H 1.731 0.582 0.111; H -1.320 0.810 -0.973"}}, {"species": "HfH", "name": "hafnium monohydride", "formula": "HHf", "spin": "doublet", "⟨S²⟩_in_ωB97M-V": 0.77, "spins_tried": ["doublet", "quartet"], "starts_relaxed": {"by the learned potential": 18, "by DFT, until clearly higher": 2}, "in_PBE0-D3(BJ)": {"bonds_to_the_centre": [{"ligand": "H", "count": 1, "distances_Å": {"Hf–H": 1.816}, "bond_order": 0.9, "relaxed_force_constant_N_per_m": 167, "ligand's_intrinsic_charge_e": -0.33}], "centre's_charge_e": {"intrinsic": 0.33, "Bader": 0.56}, "centre's_intrinsic_spin_population": 1.03, "dipole_moment_D": 1.41, "highest_filled_level_eV": -4.67, "orbital_gap_eV": 2.86, "zero_point_energy_kJ_per_mol": 10.1, "entropy_at_298_K_J_per_mol_K": 218, "strongest_harmonic_infrared_bands_[cm⁻¹,km/mol]": [[1684, 167]], "atoms_Å": "Hf 0.000 0.000 0.000; H -0.009 0.649 1.696"}}, {"species": "H", "name": "hydrogen atom", "formula": "H", "smiles": "[H]", "spin": "doublet", "⟨S²⟩_in_ωB97M-V": 0.75}], "notes_on_the_results": {"doubts": ["In ωB97M-V, HfH2 is a mixture of spins (⟨S²⟩ is 0.37, against 0.00 for a pure singlet), and its energy isn't corrected for that."]}, "run_times": ["search over shapes, conformers and spins, with the learned potential OrbMol-v2, 2 runs (2 to 3 atoms): 9 to 12 s each on 4 vCPUs (AMD EPYC).", "PBE0-D3(BJ) relaxations and vibrations, in our DFT code, 3 runs (1 to 3 atoms): 4 to 500 s each on 4 vCPUs (AMD EPYC, Intel Xeon).", "single points in four functionals, with PBE0's charges and bond orders, in our DFT code, 4 runs (1 to 3 atoms): 7 to 188 s each on 4 vCPUs (AMD EPYC, Intel Xeon).", "PBE0 single points without and with spin–orbit coupling, in our DFT code, 3 runs (1 to 3 atoms): 3 to 27 s each on 4 vCPUs (AMD EPYC).", "CCSD(T) in a triple-zeta basis, and MP2 in a quadruple-zeta one, in our DFT code, 3 runs (1 to 3 atoms): 2 to 39 s each on 4 vCPUs (AMD EPYC).", "PBE0-D3(BJ) single points of the two unrelaxed fragments, in our DFT code (2 atoms): 18 s on 4 vCPUs (AMD EPYC)."]}